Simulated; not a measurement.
{"formula": "Ga2ZrI4Br2", "space_group": "C2/m", "property": "electric field gradients and quadrupole couplings", "method": {"name": "r²SCAN+rVV10", "program": "dft", "known_error": "In our tests on 74 crystals, 83 quadrupole couplings of various elements lay typically 10% from the measured ones, and within 25% four times in five, though small ones can be far off."}, "notes": ["The gradients are for atoms at rest. Vzz is the tensor's principal value of largest size. A coupling is the size of eQVzz/h, for the isotope's tabulated quadrupole moment Q (Stone, IAEA, INDC(NDS)-0833, 2021).", "Spin–orbit coupling is left out, which can move the gradients at and beside I. In our tests it moved some heavy elements' by next to nothing, and Bi's in Bi₂Se₃ by over half.", "The remaining notes are on the crystal's structure and ground state.", "The gap of a halide in r²SCAN+rVV10 is typically 25 to 35% too narrow, by our tests."], "structure": {"cell": {"a": 12.925, "b": 7.971, "c": 6.681, "beta": 104.48}, "sites": [["Ga", "4i", 0.2761, 0, 0.786], ["Zr", "2a", 0, 0, 0], ["I", "8j", 0.0977, 0.2512, 0.7998], ["Br", "4i", 0.1675, 0, 0.3121]], "relaxed_in": "r²SCAN+rVV10", "starting_structure": "a calculated one from the Alexandria database"}, "values": {"sites": {"Ga": {"Vzz_1e21_V_per_m2": 2.82, "asymmetry": 0.4, "isotope": "69Ga", "quadrupole_coupling_size_MHz": 11.7, "highest_NQR_line_MHz": 5.99}, "Zr": {"Vzz_1e21_V_per_m2": -4.42, "asymmetry": 0.18, "isotope": "91Zr", "quadrupole_coupling_size_MHz": 18.8, "highest_NQR_line_MHz": 5.61}, "I": {"Vzz_1e21_V_per_m2": -17.9, "asymmetry": 0.24, "isotope": "127I", "quadrupole_coupling_size_MHz": 297, "highest_NQR_line_MHz": 88.1}, "Br": {"Vzz_1e21_V_per_m2": 14.7, "asymmetry": 0.07, "Vzz_axis": "towards a neighbouring Zr", "isotope": "79Br", "quadrupole_coupling_size_MHz": 110, "highest_NQR_line_MHz": 54.8}}}, "ground_state": {"method": "r²SCAN+rVV10", "program": "dft", "energy_above_hull_meV_per_atom": 77, "magnetic_order": "none"}, "notes_on_the_results": {"notes": ["By Löwdin's projections, Br's p orbital along the axis of Vzz holds 1.68 electrons, and the two across it 1.84 each on average. These counts move charge from anions to cations, so they compare only between sites with like neighbours, and to about 0.03 electron. In our tests an imbalance of under 0.2 electron followed the gradient poorly."]}, "run_times": {"this_property": ["r²SCAN+rVV10 single point with electric field gradients (9 atoms, 135 k-points): 6 s on 16 vCPUs (AMD EPYC).", "r²SCAN+rVV10 single point (9 atoms, 135 k-points): 7 s on 16 vCPUs (AMD EPYC).", "Together these used 3.5 vCPU-minutes."]}}